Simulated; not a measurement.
{"formula": "Ca3Ag8", "space_group": "C2/m", "property": "orbital make-up of the electronic states", "method": {"name": "r²SCAN, with Löwdin's projections of the states", "program": "our DFT code", "known_error": "In our tests on 61 crystals, our DFT code and VASP agreed within 0.05 eV on a centre and 1 point on a share nine times in ten, but another choice of orbitals often changes a share by 10 to 60% of itself, and typically moves a centre by 0.1 eV, or by 0.3 for an early metal's d and 0.7 for a metal's p."}, "notes": ["Our DFT code projects the states on free atoms' orbitals, made orthogonal by Löwdin's method, and our own script averages over energy, so counts and shares are approximate.", "A shell's centre is the mean energy of the middle 80% of its filled states, over all its element's atoms, and its marks are the means around their 10% and 90% points. Its count includes its share of the bonds, so a formally empty shell has one too.", "Energies are from the Fermi level, and states are counted down to −12 eV. A shell may have gaps between its marks, so its centre is a mean and needn't be a level. Weight in a distant band can pull a mark far out, and the centre too.", "Densities of states are of both spins, and are converged to about 5%, except beside narrow peaks and in dips. Those at the Fermi level are averaged over about 0.1 eV, so beside a steep edge they take in its tail.", "The empty d shell of Ca is projected on for the shares, and not for the counts.", "The d shell of Ca is wide enough to take in part of the neighbours' states, so its weight at the Fermi level can be too high."], "caution": "Some of these results are doubtful; see the notes after them.", "structure": {"cell": {"a": 8.186, "b": 4.699, "c": 12.958, "beta": 102.32}, "sites": [["Ca", "2a", 0, 0, 0], ["Ca", "4i", 0.4504, 0, 0.3559], ["Ag", "4i", 0.0778, 0, 0.2369], ["Ag", "4i", 0.1594, 0, 0.4794], ["Ag", "4i", 0.2797, 0, 0.8361], ["Ag", "4i", 0.3725, 0, 0.1187]], "relaxed_in": "r²SCAN", "starting_structure": "a calculated one from the Alexandria database"}, "values": {"filled_shells": {"Ag 4d": {"electrons_per_atom": 9.9, "centre_eV": -4.92, "lower_mark_eV": -5.9, "upper_mark_eV": -3.9}}, "states_at_the_fermi_level_per_eV_per_atom": 0.35, "mean_states_per_eV_per_atom_in_ranges_from_the_fermi_level": {"−1.5 to 0 eV": 0.29, "−0.3 to 0 eV": 0.36, "0 to 0.3 eV": 0.36, "0 to 1.5 eV": 0.49}, "shares_at_the_fermi_level_percent": {"Ca 3d": 32, "Ag 4d": 6, "the rest": 62}, "states_at_the_fermi_level_per_eV_per_atom_of_its_element": {"Ca 3d": 0.41, "Ag 4d": 0.029}}, "ground_state": {"method": "r²SCAN", "program": "our DFT code", "energy_above_hull_meV_per_atom": 52, "magnetic_order": "none"}, "notes_on_the_results": {"notes": ["Within 1.5 eV of the Fermi level the density of states, per eV and atom and averaged over about 0.1 eV, is highest (0.62) at +1.10 eV. Within 1.5 eV of the Fermi level it is lowest (0.24) at −1.05 eV.", "The rest of the states lies in shells that aren't named, such as most elements' outer s, or in no orbital, as between the atoms. At the Fermi level it is so large that the named shells are a poor description. Most metals' empty p shells aren't projected on, so their neighbours' counts and shares take in part of that weight.", "The remaining notes are on the crystal's structure and ground state.", "The crystal's structure is within 0.1 Å of space group R-3m.", "Another structure of this formula, one from the Materials Project in space group Im-3m, lies 14 meV per atom below the crystal."]}, "run_times": {"this_property": ["Our DFT code, r²SCAN single point with density of states, 2 runs (11 atoms, 9×9×9 k-mesh, 16×16×16 k-mesh for the density of states): 83 s to 2.6 min each on 16 vCPUs.", "Of these, the runs added for the analysis of the shells (methods run: r²SCAN) used 42 vCPU-minutes.", "Of these, the runs added for the analysis of the Fermi level (methods run: r²SCAN) used 22 vCPU-minutes.", "A calculation may also rest on runs that weren't added for it."]}}